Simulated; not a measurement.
{"material": "amorphous Hf₆₂Ta₂₀La₁₈ oxide", "family": "optical oxide films and glasses", "design": {"base": "Hf", "second": "La", "second_percent": 18, "third": "Ta", "third_percent": 20, "fourth": null, "fourth_percent": 0}, "nominal_atomic_percent": {"Hf": 20.6, "La": 5.98, "O": 66.78, "Ta": 6.64}, "method": "One cell of this glass, which learned potentials quenched from the melt and DFT then relaxed. One cell's values scatter about the glass's. Springs kept the hot anions from pairing. So fast a quench leaves more disorder than a real glass has, and the composition may really crystallise or unmix. VASP then calculated the cells in r²SCAN+rVV10 at one k-point, without spin. A cell counts as relaxed if no force is over 0.15 eV/Å. A learned potential proposes how the ions follow a strain or a field, and directions in which it slides are pinned. That can leave one cell's modulus a fifth too high. The moduli are Voigt's averages, an upper bound. Neighbours are counted within 1.32 times the cation's usual distance to its three nearest anions, and their means are over the cations. The mean bond length averages each kind of bond's median. The formation energy is from the elements' crystals and molecules, whose runs had their own cutoff and k-meshes, with no correction. The electrons' responses are plain r²SCAN's. The spectrum is of independent electrons on a finer mesh, with the empty bands raised by HSE06's shift. Tauc's line is fitted where α is 30,000 to 200,000 per cm, and no gap is given where it ends well below the cells' lowest transitions. The index is at 633 nm, from ε∞ in a finite field, with that spectrum's dispersion.", "check_against_measurements": {"summary": "Against measurements on dense films and bulk glasses of oxides and oxynitrides, this method's mean error, and its root-mean-square error in a change, were: density 1% low and 5% (45 cases); Young's modulus 18% low and 21% (29 cases); index 1% high and 3% (34 cases); dielectric constant κ 3% low and 37% (76 cases); Tauc gap 13% low and 23% (31 cases, and 1 with no value). Over amorphous materials of all sorts, they were 1% high and 2% for 50 bond lengths, and 1% high and 13% for 53 coordination numbers. No formation energy or thermal conductivity was compared.", "properties": {"density": {"bar": "met", "least_change_taken_as_resolved": "12%"}, "Young's modulus": {"bar": "missed, with an error in a change of 21% (23% among films), against a bar of 11% and 64% for predicting no change", "least_change_taken_as_resolved": "26%"}, "refractive index": {"bar": "missed, with an error in a change of 4.1% among films, against a bar of 3.5% and 19% for predicting no change", "least_change_taken_as_resolved": "7%"}, "dielectric constant κ": {"bar": "missed, with an error in a change of 37% (45% among films), against a bar of 15% and 90% for predicting no change", "least_change_taken_as_resolved": "57%"}, "Tauc gap": {"bar": "missed, with an error in a change of 23%, against a bar of 9% and 39% for predicting no change", "least_change_taken_as_resolved": "26%"}, "mean bond length": {"bar": "missed, with an error in a change of 2.7% among films, against a bar of 2% and 22% for predicting no change", "least_change_taken_as_resolved": "4%"}, "mean coordination number": {"bar": "missed, with an error in a change of 13% (15% among films), against a bar of 10% and 69% for predicting no change", "least_change_taken_as_resolved": "17%"}}}, "atoms_in_the_cell": {"Hf": 20, "La": 5, "O": 65, "Ta": 7}, "density_g_per_cm3": 8.941, "youngs_modulus_gpa": 132.59, "mean_coordination": 6.812, "mean_bond_length_angstrom": 2.17, "formation_energy_ev_per_atom": -3.601, "static_dielectric_constant": 22.948, "refractive_index": 2.133, "tauc_gap_ev": 4.946, "bulk_modulus_gpa": 116.559, "shear_modulus_gpa": 50.591, "electronic_dielectric_constant": 4.406, "hse06_gap_between_levels_at_gamma_ev": 4.87, "failures": [], "structure_from_the_learned_potential": {"cubic_cell_side_angstrom": 10.71, "positions_angstrom": {"Hf": [[4.395, 1.37, 3.465], [0.759, 3.278, 7.25], [3.67, 5.318, 6.443], [9.318, 6.376, 6.625], [7.132, 1.484, 6.132], [6.588, 7.736, 7.984], [1.757, 7.613, 8.05], [6.155, 5.715, 4.235], [2.673, 7.417, 4.175], [6.626, 4.456, 7.468], [7.651, 0.458, 9.87], [9.136, 3.473, 4.653], [1.677, 3.484, 3.815], [0.819, 0.539, 5.219], [1.654, 10.671, 2.219], [4.509, 2.319, 8.942], [0.111, 9.564, 10.461], [3.811, 4.149, 1.872], [1.884, 6.92, 1.167], [2.007, 0.317, 8.248]], "La": [[0.115, 2.964, 0.487], [4.34, 9.572, 10.305], [8.33, 0.317, 2.614], [6.786, 3.572, 0.778], [9.463, 6.075, 2.382]], "O": [[2.415, 5.382, 2.968], [6.011, 10.634, 3.397], [3.612, 7.911, 2.368], [8.582, 9.837, 0.518], [0.204, 0.626, 0.974], [7.729, 0.434, 7.812], [1.924, 7.892, 10.084], [6.077, 8.987, 1.253], [9.647, 0.168, 9.237], [3.713, 10.6, 2.123], [10.613, 6.722, 8.18], [9.706, 7.218, 4.901], [2.542, 0.302, 6.206], [5.144, 2.387, 2.008], [4.087, 9.091, 4.764], [9.059, 8.683, 2.833], [0.27, 2.5, 5.135], [1.713, 9.363, 4.009], [6.259, 4.814, 9.515], [0.819, 7.175, 3.174], [2.296, 2.333, 8.477], [3.496, 5.852, 0.525], [2.192, 3.991, 5.996], [4.257, 6.346, 4.786], [8.302, 1.812, 0.596], [5.565, 4.986, 2.5], [8.865, 0.398, 5.709], [0.524, 5.627, 0.515], [5.206, 6.284, 7.598], [10.689, 9.448, 5.864], [7.889, 6.942, 9.406], [8.932, 4.614, 0.33], [0.552, 9.393, 8.347], [7.322, 6.349, 6.426], [7.478, 6.686, 1.398], [6.764, 9.288, 9.511], [9.716, 7.654, 0.031], [4.138, 0.435, 8.268], [2.043, 3.01, 1.779], [5.796, 1.247, 10.191], [0.309, 1.165, 7.24], [10.239, 4.665, 6.105], [2.815, 5.909, 8.416], [8.596, 5.009, 8.215], [4.377, 4.098, 7.989], [3.707, 3.288, 3.838], [2.112, 10.578, 10.202], [0.107, 4.076, 9.004], [8.024, 3.249, 6.378], [10.409, 3.827, 2.988], [3.176, 9.033, 7.726], [7.782, 2.1, 4.09], [4.286, 3.664, 10.55], [5.151, 7.376, 9.741], [1.045, 8.919, 1.482], [6.168, 2.439, 7.769], [10.523, 0.033, 3.49], [8.612, 8.506, 7.375], [5.552, 4.423, 5.699], [5.883, 9.23, 6.878], [2.161, 1.322, 3.777], [2.134, 6.919, 6.092], [8.076, 5.024, 3.978], [6.312, 7.718, 3.762], [5.143, 0.962, 5.553]], "Ta": [[7.695, 8.085, 0.241], [5.223, 8.945, 2.954], [10.501, 8.682, 3.987], [9.648, 5.714, 9.653], [4.309, 10.078, 6.381], [4.436, 5.572, 9.517], [9.45, 10.187, 7.351]]}}, "structure_relaxed_by_dft": {"cubic_cell_side_angstrom": 10.686, "positions_angstrom": {"Hf": [[4.378, 1.373, 3.471], [0.745, 3.264, 7.227], [3.682, 5.3, 6.428], [9.3, 6.379, 6.59], [7.119, 1.474, 6.108], [6.591, 7.717, 7.956], [1.764, 7.594, 8.049], [6.148, 5.713, 4.23], [2.667, 7.403, 4.18], [6.641, 4.435, 7.447], [7.631, 0.459, 9.835], [9.123, 3.46, 4.643], [1.678, 3.476, 3.834], [0.806, 0.521, 5.198], [1.654, 0.002, 2.186], [4.507, 2.318, 8.929], [0.081, 9.551, 10.45], [3.786, 4.134, 1.872], [1.887, 6.923, 1.17], [1.996, 0.328, 8.247]], "La": [[0.107, 2.963, 0.487], [4.328, 9.552, 10.278], [8.296, 0.317, 2.595], [6.772, 3.588, 0.814], [9.45, 6.057, 2.381]], "O": [[2.396, 5.354, 2.973], [5.999, 10.619, 3.42], [3.598, 7.887, 2.359], [8.564, 9.818, 0.498], [0.166, 0.639, 0.969], [7.723, 0.423, 7.781], [1.927, 7.902, 10.076], [6.082, 8.995, 1.256], [9.634, 0.194, 9.221], [3.719, 10.553, 2.132], [10.6, 6.717, 8.156], [9.677, 7.184, 4.837], [2.507, 0.256, 6.213], [5.106, 2.377, 1.998], [4.071, 9.055, 4.762], [9.026, 8.664, 2.789], [0.271, 2.493, 5.135], [1.701, 9.361, 3.996], [6.257, 4.767, 9.49], [0.83, 7.167, 3.142], [2.291, 2.341, 8.454], [3.479, 5.838, 0.526], [2.185, 3.989, 5.987], [4.249, 6.323, 4.766], [8.272, 1.819, 0.598], [5.54, 4.967, 2.504], [8.878, 0.415, 5.686], [0.52, 5.632, 0.498], [5.203, 6.265, 7.59], [10.656, 9.404, 5.841], [7.868, 6.91, 9.393], [8.908, 4.618, 0.323], [0.55, 9.379, 8.33], [7.301, 6.337, 6.376], [7.443, 6.648, 1.397], [6.758, 9.266, 9.472], [9.685, 7.638, 0.029], [4.126, 0.441, 8.244], [2.048, 2.949, 1.781], [5.77, 1.223, 10.172], [0.3, 1.151, 7.229], [10.226, 4.664, 6.07], [2.814, 5.89, 8.407], [8.58, 5.022, 8.157], [4.376, 4.082, 7.967], [3.702, 3.287, 3.85], [2.101, 10.581, 10.214], [0.088, 4.066, 8.979], [8.034, 3.222, 6.372], [10.39, 3.805, 2.974], [3.192, 9.003, 7.752], [7.745, 2.094, 4.083], [4.276, 3.664, 10.531], [5.182, 7.348, 9.745], [1.031, 8.926, 1.488], [6.167, 2.419, 7.752], [10.49, 0.043, 3.465], [8.604, 8.471, 7.35], [5.548, 4.408, 5.687], [5.882, 9.213, 6.858], [2.168, 1.314, 3.787], [2.138, 6.923, 6.089], [8.058, 4.998, 3.953], [6.3, 7.71, 3.761], [5.106, 0.965, 5.559]], "Ta": [[7.653, 8.066, 0.253], [5.197, 8.936, 2.959], [10.478, 8.671, 3.946], [9.633, 5.717, 9.627], [4.293, 10.055, 6.387], [4.436, 5.548, 9.502], [9.444, 10.166, 7.332]]}}, "run_times": ["melt and quench on the learned potential PET-MAD-S 1.6 (with VASP's single points, to correct its pressure), 6 runs (96 to 102 atoms): 4,973 to 8,378 s each on 4 vCPUs (AMD EPYC).", "r²SCAN+rVV10 relaxation in VASP, 6 runs (96 to 102 atoms): 533 to 1,515 s each on 16 vCPUs (AMD EPYC).", "r²SCAN response to a field in VASP, 4 runs (97 to 102 atoms): 2,616 to 4,198 s each on 16 vCPUs (AMD EPYC).", "r²SCAN+rVV10 force constants in VASP, 4 runs (97 to 102 atoms): 882 to 1,344 s each on 16 vCPUs (AMD EPYC).", "r²SCAN+rVV10 elastic constants in VASP, 6 runs (96 to 102 atoms): 1,340 to 4,345 s each on 16 vCPUs (AMD EPYC, Intel Xeon).", "HSE06 levels in VASP, 4 runs (97 to 102 atoms): 430 to 584 s each on 16 vCPUs (AMD EPYC).", "r²SCAN optical spectrum in VASP, 4 runs (97 to 102 atoms): 733 to 1,508 s each on 16 vCPUs (AMD EPYC, Intel Xeon)."]}